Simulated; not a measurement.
{"material": "amorphous B₇₈H₁₂Si₁₀ at 1.685 g/cm³", "family": "covalent amorphous films", "design": {"base": "B", "second": "Si", "second_percent": 10, "third": "H", "third_percent": 12, "fourth": null, "fourth_percent": 0, "packing": 73}, "nominal_atomic_percent": {"B": 78.0, "H": 12.0, "Si": 10.0}, "method": "Learned potentials (NEPs) cooled 6 melts of about 109 atoms (starting temperature 2000 to 2300 K) at 4.5 to 19 K/ps, at the design's density. Of several coolings of each, the amorphous one of lowest energy was annealed by the learned potential PET-MAD. The amorphous ones were 6 from NEP89. r²SCAN+rVV10 then relaxed each glass's atoms at 0 K. Springs hindered gas molecules from forming while it was hot, and where there is Si they also hinder any O from bonding to C or H. The density is an input. So fast a quench leaves far more dangling bonds than a real film has, and the composition may really crystallise or unmix. VASP then calculated the cells in r²SCAN+rVV10 at one k-point, without spin. A cell counts as relaxed if no force is over 0.15 eV/Å. A learned potential proposes how the ions follow a strain or a field, and directions in which it slides are pinned. That can leave one cell's modulus a fifth too high. The moduli are Voigt's averages, an upper bound. Neighbours are counted within 0.4 Å of the sum of their covalent radii but not across four-membered rings, and their means are over the atoms other than hydrogen. The mean bond length averages each kind of bond's median, and leaves out bonds to hydrogen. The formation energy is from the elements' crystals and molecules, whose runs had their own cutoff and k-meshes, with no correction. The electrons' responses are plain r²SCAN's. The spectrum is of independent electrons on a finer mesh, with the empty bands raised by HSE06's shift. The index is at 633 nm, from ε∞ in a finite field, with that spectrum's dispersion. A defect's absorption can pull a cell's index below √ε∞.", "check_against_measurements": {"summary": "Against measurements on deposited films, at their measured densities, this method's mean error, and its root-mean-square error in a change, were: Young's modulus 15% high and 31% (9 cases, and 4 with no value); index 31% high and 76% (10 cases, and 7 with no value); dielectric constant κ 4% low and 23% (13 cases, and 1 with no value). Over amorphous materials of all sorts, they were 1% high and 2% for 50 bond lengths, and 1% high and 13% for 53 coordination numbers. The index did no better than predicting no change. No formation energy or thermal conductivity was compared.", "properties": {"Young's modulus": {"bar": "missed, with an error in a change of 31%, against a bar of 22% and 143% for predicting no change", "least_change_taken_as_resolved": "37%"}, "dielectric constant κ": {"bar": "missed, with an error in a change of 23%, against a bar of 15% and 40% for predicting no change", "least_change_taken_as_resolved": "27%"}, "mean bond length": {"bar": "missed, with an error in a change of 2.7% among films, against a bar of 2% and 22% for predicting no change", "least_change_taken_as_resolved": "4%"}, "mean coordination number": {"bar": "missed, with an error in a change of 13% (15% among films), against a bar of 10% and 69% for predicting no change", "least_change_taken_as_resolved": "17%"}}, "failed": {"refractive index": "an error in a change of 76%, against a bar of 3.5% and 18% for predicting no change"}}, "density_g_per_cm3": {"mean": 1.685, "standard_error": 0.0, "cells": 6}, "youngs_modulus_gpa": {"mean": 110.448, "standard_error": 7.184, "cells": 5}, "mean_coordination": {"mean": 5.517, "standard_error": 0.035, "cells": 6}, "mean_bond_length_angstrom": {"mean": 1.839, "standard_error": 0.004, "cells": 6}, "formation_energy_ev_per_atom": {"mean": 0.267, "standard_error": 0.009, "cells": 6}, "pressure_gpa": {"mean": -3.262, "standard_error": 0.42, "cells": 6}, "reuss_lower_bound_on_youngs_modulus_gpa": 74.492, "neighbours": {"B": {"B": {"number": 5.047, "median_distance_angstrom": 1.789}, "H": {"number": 0.161, "median_distance_angstrom": 1.195}, "Si": {"number": 0.482, "median_distance_angstrom": 2.068}}, "H": {"B": {"number": 1.051, "median_distance_angstrom": 1.195}, "Si": {"number": 0.026, "median_distance_angstrom": 1.489}}, "Si": {"B": {"number": 3.727, "median_distance_angstrom": 2.068}, "H": {"number": 0.03, "median_distance_angstrom": 1.489}, "Si": {"number": 0.424, "median_distance_angstrom": 2.418}}}, "notes_on_the_results": {"remarks": ["Cell 1 gave no response to a field. Its ε∞ was very uneven or far too large, as a level in the gap can make it, and is left out.", "Cell 2 gave no response to a field. Its ε∞ was very uneven or far too large, as a level in the gap can make it, and is left out.", "Cell 3 gave no response to a field. Its ε∞ was very uneven or far too large, as a level in the gap can make it, and is left out.", "Cell 4 gave no response to a field. Its gap in r²SCAN is under 0.25 eV, which is too narrow for a finite field.", "Cell 5 gave no elastic constants. The learned potential, which proposes the ions' moves, kept sliding into other minima.", "HSE06's highest filled and lowest empty levels at Γ, which may be a defect's, lie 0.53, 0.87, 0.68, 0.22 eV apart in the cells. It puts the six levels on each side of the gap 0.45 eV further apart, on average, than r²SCAN does."]}, "run_times": ["melt and quenches on learned NEPs in LAMMPS, and an anneal on PET-MAD-S 1.6, 6 runs (109 atoms): 3,513 to 7,608 s each on 4 vCPUs (AMD EPYC, Intel Xeon).", "r²SCAN+rVV10 relaxation in VASP, 6 runs (109 atoms): 470 to 1,469 s each on 16 vCPUs (AMD EPYC, Intel Xeon).", "r²SCAN response to a field in VASP, 3 runs (109 atoms): 442 to 1,931 s each on 16 vCPUs (AMD EPYC, Intel Xeon).", "a step, with no result, 3 runs: 5,038 to 6,775 s each on 16 vCPUs (AMD EPYC).", "r²SCAN+rVV10 force constants in VASP, with no result, 2 runs: 291 to 373 s each on 16 vCPUs (AMD EPYC, Intel Xeon).", "r²SCAN+rVV10 elastic constants in VASP, 5 runs (109 atoms): 571 to 3,328 s each on 16 vCPUs (AMD EPYC, Intel Xeon).", "HSE06 levels in VASP, 4 runs (109 atoms): 58 to 74 s each on 16 vCPUs (AMD EPYC, Intel Xeon).", "r²SCAN optical spectrum in VASP, 4 runs (109 atoms): 151 to 259 s each on 16 vCPUs (AMD EPYC, Intel Xeon).", "r²SCAN+rVV10 force constants in VASP (109 atoms): 654 s on 16 vCPUs (AMD EPYC).", "r²SCAN response to a field in VASP, with no result: 130 s on 16 vCPUs (AMD EPYC).", "r²SCAN+rVV10 elastic constants in VASP, with no result: 446 s on 16 vCPUs (AMD EPYC)."]}